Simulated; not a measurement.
{"formula": "Ta2CrAl3", "space_group": "R-3m", "property": "magnetocrystalline anisotropy and orbital moments", "method": {"name": "r²SCAN with spin–orbit coupling, in the projected form, by second variation, summed by tetrahedra", "program": "dft", "known_error": "On 20 ferromagnetic metals in our tests, given their measured structures and orders, it had the measured easy direction for 16 and the anisotropy constant within a factor of two for 10, but another order can reverse its sign. r²SCAN has no unique form for spins that can tilt. On 60 random magnets with small cells, in the DFT code but with smearing, older PAW data and coarser k-meshes, the spin–orbit part in its multicollinear form, which we trust less, differed from the projected form's by a median of 21%, and had the other sign for 6. In the projected form, second variation came within 10% of self-consistent runs for 56 of the 58 of those that had both."}, "notes": ["With so heavy an element, second variation can be a third off a self-consistent result.", "The anisotropy is for 0 K, and includes the dipolar energy. We haven't tested the orbital moments against measurements.", "The remaining notes are on the crystal's structure and ground state.", "r²SCAN puts the magnetic metals Cr, Fe and Co too low in energy beside many of their compounds, so one that has been made can seem unstable, most of all where that element is among its competing phases.", "r²SCAN can give a metal moments that are too large, or that the real one lacks, and can choose the wrong order."], "values": {"anisotropy_constant_MJ_per_m3": 0.99, "anisotropy_energy_meV_per_magnetic_atom": 0.57, "easy_axis": "[1 −1 0.15]", "hard_axis": "[−0.29 0.29 1]", "direction_is_clear_of_the_k_point_error": true, "orbital_moments_μB": {"spins along [1 −1 0.15]": {"Ta": 0.003, "Cr": -0.012}, "spins along [110]": {"Ta": 0.009, "Cr": -0.02}}}, "structure": {"cell": {"a": 5.113, "c": 12.274}, "sites": [["Ta", "6c", 0, 0, 0.3757], ["Cr", "3a", 0, 0, 0], ["Al", "9d", 0.5, 0, 0.5]], "relaxed_in": "r²SCAN", "starting_structure": "a calculated one from the Alexandria database"}, "ground_state": {"method": "r²SCAN", "program": "dft", "energy_above_hull_meV_per_atom": 28, "magnetic_order": "antiferromagnetic"}, "notes_on_the_results": {"notes": ["In the calculated order, spins are opposed in 2/3 of the Cr–Cr pairs at 5.05 Å and in 2/3 at 5.11 Å. The real crystal's pattern can be another.", "Spin–orbit coupling is added to the collinear state by second variation. In r²SCAN the spin moments within atomic spheres are Ta ±0.08, Cr ±2.57 μB.", "The easiest direction is [1 −1 0.15]. Spins along [110] cost 0.57 meV per magnetic atom more, and along [−0.29 0.29 1], the hardest, 4.52. The barrier between the first two is K = 0.99 MJ/m³, to within about 0.08 from the k-points and how they are summed. The order has less symmetry than the crystal, and this is for the domain whose spins are reversed by the shortest step along [211] and kept by that along [1 −1 −1].", "In meV per magnetic atom, the energy along [110] less that along [1 −1 0.15] is made of +0.48 from spin–orbit coupling in second variation with smearing, +0.10 from removing the smearing and +0.00 from the dipolar fields between the atoms (without a sample's shape). Half the change in each element's spin–orbit energy is Ta +0.45, Cr +0.01, Al +0.01. That splits what two elements cause together equally between them, and would add up to the first part if second order were exact.", "Orbital moments are means over a site's atoms, projected on orthogonalised (Löwdin) atomic orbitals, in second variation, and positive where parallel to the atom's spin.", "The dipolar part is summed over the spin density of the run without spin–orbit coupling. It leaves out each atom's field on itself, taking an atom to be all the points that lie nearest to it.", "In its projected form, r²SCAN sees the spin density only along the direction that is being tested, so a tilt of the spins away from that direction has no exchange field.", "The finest k-mesh has 5,832 points. The directions' energies are summed on it by tetrahedra, which have no smearing but converge more slowly with the k-mesh. The density, the spin and orbital moments and the elements' shares have a Gaussian smearing of 0.1 eV. The PAW data and the cutoff, of 528 eV, are the defaults of the DFT code."]}, "run_times": {"this_property": ["r²SCAN single point (12 atoms, 216 k-points, spin-polarised): 27 s on 4 vCPUs (Intel Xeon).", "NumPy and SciPy, dipolar sum over the spin density: 4 s on 4 vCPUs (Intel Xeon).", "r²SCAN single point with force-theorem magnetic anisotropy, continued from the converged state, 2 runs (12 atoms, 216 k-points, spin-polarised): 9.1 min (1,728-point k-mesh for the non-self-consistent bands) and 18 min (5,832-point k-mesh for the non-self-consistent bands) on 4 vCPUs (Intel Xeon).", "Together these used 1.8 vCPU-hours."]}}